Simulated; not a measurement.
{"formula": "NiSO4·H2O", "space_group": "C2/c", "property": "band gap", "method": {"name": "HSE06, without phonons or spin–orbit coupling", "program": "dft", "known_error": "In our tests on 44 magnetic insulators of 3d metals, HSE06 missed the measured gap, mostly an edge of absorption, by 0.7 eV on average, and was usually too wide."}, "notes": ["Whether the gap is direct is judged in the zone of the magnetic cell, which is twice as large as the crystal's primitive cell and folds its bands.", "Excitations within a partly filled d shell can absorb light far below this gap.", "The remaining notes are on the crystal's structure and ground state.", "r²SCAN+U can choose the wrong magnetic order, or give one to a crystal that really has none."], "structure": {"cell": {"a": 6.762, "b": 7.694, "c": 7.409, "beta": 116.81}, "sites": [["Ni", "4c", 0.25, 0.25, 0], ["H", "8f", 0.0872, 0.0454, 0.7038], ["S", "4e", 0, 0.4107, 0.25], ["O", "4e", 0, 0.8793, 0.25], ["O", "8f", 0.0162, 0.302, 0.0943], ["O", "8f", 0.2009, 0.4766, 0.8424]], "relaxed_in": "r²SCAN+U (U = 2.4 eV on Ni)", "starting_structure": "a measured one from the Crystallography Open Database"}, "values": {"band_gap_eV": 5.66, "gap_type": "direct", "least_direct_gap_eV": 5.66, "sizes_of_the_largest_moments_within_atomic_spheres_μB": {"Ni": 1.75}}, "ground_state": {"method": "r²SCAN+U", "program": "dft", "energy_above_hull_meV_per_atom": 0, "band_gap_eV": 4.35, "magnetic_order": "antiferromagnetic"}, "run_times": {"this_property": ["HSE06 single point with band energies (36 atoms, 20 k-points, bands at 5 k-points, spin-polarised): 6.2 min on 16 vCPUs (Intel Xeon)."]}}